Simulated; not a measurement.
{"formula": "V7Fe", "space_group": "I4/mmm", "property": "electric field gradients and quadrupole couplings", "method": {"name": "r²SCAN", "program": "dft", "known_error": "In our tests on 74 crystals, none a known magnet or with a U, 83 quadrupole couplings lay typically 10% from the measured ones, but small ones can be far off, and in four salts with nearly degenerate d orbitals Fe's Mössbauer splittings were mostly 1.6 to 3 times too large."}, "notes": ["The gradients are for atoms at rest. Vzz is the tensor's principal value of largest size. A coupling is the size of eQVzz/h, for the isotope's tabulated quadrupole moment Q (Stone, IAEA, INDC(NDS)-0833, 2021). A site's number counts its element's sites in the structure's order.", "The gradients are those of the magnetic state, whose order, uneven filling of the orbitals or slight distortion can give a site a gradient or an asymmetry that the structure's symmetry forbids. Where it makes a site's atoms differ, the largest is given. An NQR line leaves out the hyperfine field of that order, which would split it.", "The remaining notes are on the crystal's structure and ground state.", "r²SCAN puts the magnetic metals Cr, Fe and Co too low in energy beside many of their compounds, so one that has been made can seem unstable, most of all where that element is among its competing phases.", "r²SCAN can give a metal moments that are too large, or that the real one lacks, and can choose the wrong order."], "caution": "Some of these results are doubtful; see the notes after them.", "values": {"sites": {"V1": {"Vzz_1e21_V_per_m2": -2.14, "asymmetry": 0.0, "Vzz_axis": "along c", "isotope": "51V", "quadrupole_coupling_size_MHz": 2.69, "highest_NQR_line_MHz": 0.577}, "V2": {"Vzz_1e21_V_per_m2": 1.25, "asymmetry": 0.0, "Vzz_axis": "along c", "isotope": "51V", "quadrupole_coupling_size_MHz": 1.57, "highest_NQR_line_MHz": 0.337}, "V3": {"Vzz_1e21_V_per_m2": -0.11, "asymmetry": 0.98, "isotope": "51V", "quadrupole_coupling_size_MHz": 0.138, "highest_NQR_line_MHz": 0.026}, "Fe": {"Vzz_1e21_V_per_m2": 1.2, "asymmetry": 0.0}}}, "structure": {"cell": {"a": 4.167, "c": 11.82}, "sites": [["V", "2a", 0, 0, 0], ["V", "4e", 0, 0, 0.247], ["V", "8g", 0, 0.5, 0.1229], ["Fe", "2b", 0, 0, 0.5]], "relaxed_in": "r²SCAN", "starting_structure": "a calculated one from the Alexandria database"}, "ground_state": {"method": "r²SCAN", "program": "dft", "energy_above_hull_meV_per_atom": 7, "magnetic_order": "antiferromagnetic"}, "notes_on_the_results": {"notes": ["At V3, a coarser mesh of k-points changes the gradient by 30%.", "By Löwdin's projections, V1's d orbitals hold 4.09 electrons, and dxy + dx²−y² − (dxz + dyz)/2 − dz² is +0.02, with z along the axis of Vzz; V2's d orbitals hold 4.05 electrons, and dxy + dx²−y² − (dxz + dyz)/2 − dz² is −0.01, with z along the axis of Vzz; V3's d orbitals hold 4.02 electrons, and dxy + dx²−y² − (dxz + dyz)/2 − dz² is +0.11, with z along the axis of Vzz. These counts move charge from anions to cations, so they compare only between sites with like neighbours, and to about 0.03 electron. A positive imbalance makes Vzz more positive, but uneven p orbitals, which aren't counted, often outweigh it.", "At Fe, a coarser mesh of k-points may change the gradient by up to a quarter, or by 0.04 × 10²¹ V/m² where it is small.", "Where the asymmetry is near 1, Vzz's sign and axis say little."]}, "run_times": {"this_property": ["r²SCAN single point with electric field gradients, 2 runs (16 atoms, spin-polarised): 29 s (432 k-points) and 56 s (968 k-points) on 16 vCPUs (AMD EPYC).", "r²SCAN single point (16 atoms, 432 k-points, spin-polarised): 38 s on 16 vCPUs (AMD EPYC).", "Together these used 33 vCPU-minutes."]}}